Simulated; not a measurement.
{"formula": "SrRu4Sb12", "space_group": "Im-3", "property": "plasma frequency and Fermi velocity", "method": {"name": "r²SCAN", "program": "The DFT code and BoltzTraP2 26.3.1", "known_error": "In our tests on 28 metals, its plasma frequencies missed the measured ones by 13% in the median and were mostly too high, most of all in the magnets Fe and FeSn, at 1.7 and 2.6 times the measured."}, "notes": ["BoltzTraP2 interpolated the bands from 83 irreducible k-points. The sums over the Fermi surface are at 300 K, without spin–orbit coupling. The plasma frequency is Drude's, unscreened. All electrons are taken to have one mean free path λ, which isn't calculated. Correlations that make electrons heavier are left out."], "values": {"plasma_frequency_eV": 1.59, "rms_fermi_velocity_1e5_m_per_s": 2.56, "resistivity_times_mean_free_path_1e-16_ohm_m2": 58.1}, "structure": {"cell": {"a": 9.355}, "sites": [["Sr", "2a", 0, 0, 0], ["Ru", "8c", 0.25, 0.25, 0.25], ["Sb", "24g", 0, 0.1586, 0.3433]], "relaxed_in": "r²SCAN", "starting_structure": "a calculated one from the Materials Project"}, "ground_state": {"method": "r²SCAN", "program": "dft", "energy_above_hull_meV_per_atom": 0, "magnetic_order": "none"}, "run_times": {"this_property": ["r²SCAN single point with band energies (17 atoms, 5×5×5 k-mesh, bands at 18 k-points): 20 s on 4 vCPUs (AMD EPYC).", "r²SCAN single point with band energies, 4 runs (17 atoms, 5×5×5 k-mesh): from 12 s (bands at 35 k-points) to 35 s (bands at 320 k-points) on 16 vCPUs (AMD EPYC), summing to 92 s.", "BoltzTraP2, band interpolation and Boltzmann transport, 3 runs (17 atoms): from 2 s (7 bands, 18 irreducible k-points) to 3 s (9 bands, 83 irreducible k-points) on 4 vCPUs (Intel Xeon), summing to 7 s.", "Together these used 26 vCPU-minutes."]}}